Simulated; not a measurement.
{"formula": "TiFe2", "space_group": "P6_3/mmc", "property": "dilute substitutional solute", "of": {"solute": "Sn"}, "method": {"name": "r²SCAN supercell, relaxed in a fixed cell and corrected for its strain", "program": "dft", "known_error": "In pure non-magnetic metals, plain r²SCAN missed 22 measured heats of solution by 0.13 eV on average and up to 0.5, 32 changes of volume by 0.6 Å³ and up to 3.8, with transition metals' the worst, and 18 bindings with a vacancy by 0.07 eV and up to 0.2, and all three heats at saturation were 0.3 to 0.7 eV too high; no compound was checked; no magnet was checked in this functional."}, "notes": ["One atom of Sn took the place of one of Ti or Fe in a ferrimagnetic supercell of 96 atoms that repeats every 9.7 Å, and the atoms were relaxed in the fixed cell. Each of three unlike sites was calculated.", "An element's sites are numbered in the order in which the structure lists them.", "The remaining notes are on the crystal's structure and ground state.", "A real form can lie above another if it is made at high pressure or temperature. DFT can also misrank two forms, as r²SCAN puts rutile above anatase, and hcp Co above bcc.", "r²SCAN puts the magnetic metals Cr, Fe and Co too low in energy beside many of their compounds, so one that has been made can seem unstable, most of all where that element is among its competing phases.", "r²SCAN can give a metal moments that are too large, or that the real one lacks, and can choose the wrong order."], "structure": {"cell": {"a": 4.844, "c": 7.852}, "sites": [["Ti", "4f", "1/3", "2/3", 0.0604], ["Fe", "2a", 0, 0, 0], ["Fe", "6h", 0.8311, 0.6622, 0.25]], "relaxed_in": "r²SCAN", "starting_structure": "a measured one from the Crystallography Open Database"}, "values": {"replaces": "Ti", "heat_of_solution_from_its_element_eV": -0.07, "chemical_potential_of_the_replaced_atom_for_that_heat_from_its_element_eV": -0.63, "heat_of_solution_at_saturation_eV": 0.13, "change_of_volume_Å3_per_solute_atom": 3.6}, "ground_state": {"method": "r²SCAN", "program": "dft", "energy_above_hull_meV_per_atom": 7, "magnetic_order": "ferrimagnetic"}, "notes_on_the_results": {"notes": ["Its heat of solution on Ti is −0.07 eV, counted from grey Sn (space group Fd-3m), so dissolving it gives off heat. That is for the growth of the host that favours the solute most, with a chemical potential, counted from the element at 0 K, of −0.63 eV for Ti, in equilibrium with elemental Fe. The heat would be 0.47 eV on Fe1 and 0.65 eV on Fe2, in the growth that favours each. So those differences needn't be site preferences. The Sn prefers the site of Ti to that of Fe1 by 0.71 eV where the host is grown poorest in Ti, and the site of Ti to that of Fe1 by 0.18 eV where it is poorest in Fe. At saturation the heat on Ti is 0.13 eV, with chemical potentials, counted from the elements at 0 K, of −0.16 eV for Sn and −0.60 eV for Ti, in equilibrium with solid Ti₃Fe₈Sn (structure by analogy). That heat depends on how stable solid Ti₃Fe₈Sn really is, for which only a predicted structure was used. The higher the heat at saturation, the less dissolves. r²SCAN puts grey tin about 0.1 eV too low beside the metal, which raises a heat that is counted from it.", "With the Sn on Ti, relaxing moves the nearest atoms: 12 Fe by 0.02 Å outwards; 4 Ti by 0.01 Å inwards. The Sn stays on the site, and as nearest neighbours has 12 Fe at 2.84 to 2.86 Å and 4 Ti at 2.95 Å. By the cell's stress and the host's bulk modulus, each atom of Sn would swell the crystal by 3.6 Å³, or 27% of a mean atom's volume. The Sn has next to no moment. It changes the crystal's net moment by +1.29 μB.", "On Fe1 the Sn would change the volume by +10.3 Å³, and has 6 Fe at 2.55 Å and 6 Ti at 2.90 Å. On Fe2 it would change the volume by +11.1 Å³, and has 6 Fe at 2.49 to 2.56 Å and 6 Ti at 2.88 to 2.92 Å.", "No site between the atoms was calculated. Each cell was relaxed again after the Sn had been pushed 0.3 Å off its place, so that no symmetry could hold it. That gained no more than 0.02 eV. A lower form may still have been missed. Zero-point motion and the entropy of vibrations are left out.", "The remaining notes are on the crystal's structure and ground state.", "The crystal lies 7 meV per atom above another structure of this formula, one built by analogy in space group Fd-3m."]}, "run_times": {"this_property": ["Choice of a supercell: 2 s on 16 vCPUs (AMD EPYC).", "r²SCAN single point (12 atoms, 1,152 k-points, spin-polarised): 63 s on 4 vCPUs (Intel Xeon 6975P-C).", "r²SCAN single point, 5 runs (spin-polarised): from 19 s (12 atoms, 1,152 k-points) to 21 min (96 atoms, 144 k-points) on 16 vCPUs (Intel Xeon), summing to 41 min.", "r²SCAN relaxation in a fixed cell, 9 runs (96 atoms, 18 k-points, spin-polarised): from 73 s to 15 min (both of those: 5 steps) on 16 vCPUs, summing to 51 min.", "Together these used 25 vCPU-hours.", "Its runs, timed or not, include those on the perfect crystal, but not any shared ones behind its elements' energies and its competing phases."]}}